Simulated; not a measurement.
{"formula": "NbMn2", "space_group": "P6_3/mmc", "property": "surface energy and work function", "of": {"face": "(0 0 0 1)", "termination": "half a plane of Mn, with Nb at 0.55 Å beneath it as cut"}, "method": {"name": "r²SCAN on a slab", "program": "dft", "known_error": "In our r²SCAN tests on four faces of Fe and Ni, work functions were 0.25 to 1.0 eV too low, and Fe's mean surface energy matched measurement; other magnets' are untested."}, "notes": ["The slab was started in the crystal's magnetic order, and no other was tried at the face.", "The surface stress is rough: in our test on one face of a metal, it went from 0.8 to 1.9 N/m with the mesh and the thickness.", "The moments are sizes, for each element's outermost atoms, however deep those lie. Each is within a sphere whose radius is about 0.4 of its atom's shortest bond, so a change in that bond at the face changes the value by that alone.", "The cut leaves half of one plane on each side, and a face that ends in a whole plane can have very different values.", "The slab is bare and stoichiometric. A learned potential (PET-OMat) chose its cut and starting positions, from which r²SCAN relaxed it. A reconstruction may have been missed, and no other thickness was tried.", "The remaining notes are on the crystal's structure and ground state.", "A non-collinear magnetic order, of which none was calculated, may be lower.", "r²SCAN can give a metal moments that are too large, or that the real one lacks, and can choose the wrong order."], "caution": "The crystal's structure or ground state is in some doubt; see the notes after the results.", "structure": {"cell": {"a": 5.028, "c": 8.046}, "sites": [["Nb", "4f", "1/3", "2/3", 0.069], ["Mn", "2a", 0, 0, 0], ["Mn", "6h", 0.8282, 0.6564, 0.25]], "relaxed_in": "r²SCAN", "starting_structure": "a calculated one from the Materials Project", "slab": {"atoms": 48, "thickness_A": 16.1, "surface_cell": {"a": 5.09, "b": 8.6, "gamma": 90.0}}}, "values": {"surface_energy_J_per_m2": 2.68, "work_function_eV": 3.53, "tensile_surface_stress_averaged_over_directions_N_per_m": -0.6, "outer_atoms_move_out_from_slab_middle_A": {"Mn": 0.05}, "moment_within_spheres_of_topmost_atoms_μB": {"Mn": 4.06}, "their_moment_within_spheres_in_the_crystal_μB": {"Mn": 2.9}}, "ground_state": {"method": "r²SCAN", "program": "dft", "energy_above_hull_meV_per_atom": 0, "magnetic_order": "antiferromagnetic"}, "notes_on_the_results": {"notes": ["The cut breaks 41.1 Nb–Mn (2.92 to 3.00 Å), 13.7 Mn–Mn (2.50 to 2.51 Å) and 13.7 Nb–Nb (2.92 to 3.20 Å) bonds per nm², for the two new faces together.", "Another cut of this face gives 2.6 J/m², as the mean of its two sides.", "The remaining notes are on the crystal's structure and ground state.", "In its magnetic order, a distortion strains the crystal by up to 1.3% and shifts atoms by up to 0.08 Å, which is averaged out in the structure that is given."]}, "run_times": {"this_property": ["The learned potential PET-OMat, first guess at the structure, which DFT may not use (24 atoms): 10 s on 4 vCPUs (AMD EPYC).", "The learned potential PET-OMat, screening and relaxations of candidate slabs, 3 runs (at most 96 atoms): from 83 s (1 face) to 4.7 min (7 faces) on 16 vCPUs (AMD EPYC), summing to 7.9 min.", "r²SCAN relaxation in a fixed cell, 6 runs (spin-polarised, cell with vacuum): from 4.1 min (48 atoms, 40 k-points, 6 steps) to 14 min (72 atoms, 16 k-points, 8 steps) on 16 vCPUs (AMD EPYC), summing to 50 min.", "r²SCAN single point, 9 runs (spin-polarised): from 55 s (24 atoms, 693 k-points) to 11 min (72 atoms, 36 k-points, cell with vacuum) on 16 vCPUs (AMD EPYC), summing to 53 min.", "Together these used 30 vCPU-hours.", "These runs were for 6 cuts of its faces together."]}}